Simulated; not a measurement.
{"formula": "CrAl3", "space_group": "I4/mmm", "property": "altermagnetism and spin splitting", "method": {"name": "r²SCAN", "program": "dft", "known_error": "Its classing of a given order agreed with a second analysis for all 137 antiferromagnets in our tests, so it is as sure as the calculated order and structure."}, "notes": ["The remaining notes are on the crystal's structure and ground state.", "r²SCAN can give a metal moments that are too large, or that the real one lacks, and can choose the wrong order."], "values": {"is_altermagnet": false, "largest_spin_moment_within_a_sphere_μB": 2.74}, "structure": {"cell": {"a": 3.822, "c": 8.05}, "sites": [["Cr", "2a", 0, 0, 0], ["Al", "2b", 0, 0, 0.5], ["Al", "4d", 0, 0.5, 0.25]], "relaxed_in": "r²SCAN", "starting_structure": "a calculated one from the Materials Project"}, "ground_state": {"method": "r²SCAN", "program": "dft", "energy_above_hull_meV_per_atom": 0, "magnetic_order": "antiferromagnetic"}, "notes_on_the_results": {"notes": ["In the calculated order, spins are parallel out to 3.82 Å, and opposed in all of the Cr–Cr pairs at 4.85 Å and in none at 5.41 Å. The real crystal's pattern can be another.", "It isn't an altermagnet, since a translation takes one spin's atoms to the other's, which makes the two spins' bands the same at every k-point. None of the orders that were searched is one."]}}